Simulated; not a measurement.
{"formula": "Sc4ZrRh", "space_group": "C2/m", "property": "magnetic moments under pressure", "method": {"name": "r²SCAN, from cells of slightly less and more volume with the shape and atoms relaxed, at 0 K", "program": "dft", "known_error": "In our tests of r²SCAN on three strongly magnetic metals, the net moment's fall with pressure was within 12% of the measured one in two of them, but three times too small in YFe₂, and in 29 crystals whose d ln m/d ln V was 1 or more, another meta-GGA found no magnetic order in half, and typically differed by a factor of two in the rest."}, "caution": "The crystal's structure or ground state is in some doubt; see the notes after the results.", "structure": {"cell": {"a": 11.007, "b": 3.347, "c": 7.552, "beta": 110.73}, "sites": [["Sc", "4i", 0.331, 0, 0.196], ["Sc", "4i", 0.3664, 0, 0.6352], ["Zr", "2a", 0, 0, 0], ["Rh", "2c", 0, 0, 0.5]], "relaxed_in": "r²SCAN", "starting_structure": "a calculated one from the Alexandria database"}, "values": {"log_moment_slope_with_log_volume": 4.47, "hydrostatic_bulk_modulus_GPa": 74.6}, "ground_state": {"method": "r²SCAN", "program": "dft", "energy_above_hull_meV_per_atom": 58, "magnetic_order": "ferromagnetic", "kind_of_order_is_decided_in_this_method": false}, "notes_on_the_results": {"notes": ["With 2% less and more volume (steps of 0.02 in ln V), and the shape and atoms relaxed, in the same magnetic order, the pressure changes by +1.54 and −1.44 GPa, which is a bulk modulus of 74.6 GPa. Each 1% of volume changes a by 0.38%, b by 0.23% and c by 0.38%, and the angles too.", "The integral of the spin density's size, which is 0.14 μB per atom, changes by −8.92% when squeezed and by +8.96% when stretched, so d ln m/d ln V is 4.47. The net moment changes by +0.005 and −0.017 μB per formula unit.", "The remaining notes are on the crystal's structure and ground state.", "The magnetic order is undecided, since the lowest states are too close to rank with confidence. DFT often gives a metal weak moments that the real one lacks, so this one's may not be real."]}, "run_times": {"this_property": ["r²SCAN relaxation in a fixed cell, 7 runs (6 atoms, 800 k-points, spin-polarised): from 30 s (3 steps) to 2.0 min (4 steps) on 16 vCPUs, summing to 8.7 min."]}}